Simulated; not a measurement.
{"formula": "KInS2", "space_group": "C2/c", "property": "relaxed structure and ground state", "method": {"name": "B3LYP", "program": "dft", "in_general": "The crystal is relaxed with density functional theory in a plane-wave PAW code, using B3LYP, a hybrid functional that was fitted to molecules, with a fifth of exact exchange, with spin. DFT starts from a learned potential's guess (PET-MAD or PET-OMat) where that lies near the starting structure, and from the starting structure too where the guess goes far. A few collinear magnetic orders are tried wherever a moment survives, and the relaxation keeps the starting symmetry unless such an order lowers it. All this is at 0 K, for perfectly ordered crystals, without zero-point energy, spin–orbit coupling, a Hubbard U or long-range dispersion forces. Here r²SCAN relaxes each crystal first and searches its magnetic orders. B3LYP then relaxes it again on a coarser k-mesh, and its energy is corrected to the usual mesh by the change that r²SCAN shows between the two. In HSE06, where we tested it, that leaves an error of about 2 meV per atom in an insulator, and up to 20 in a metal. Where both functionals give a crystal no moments and a gap of over 0.15 eV, and r²SCAN shows that the coarser mesh displaces its structure, that is corrected in the same way."}, "values": {"volume_Å3_per_atom": 29.98, "density_g_per_cm3": 3.02, "formation_energy_eV_per_atom": -1.139, "band_gap_eV": 3.28, "least_direct_gap_eV": 3.28, "magnetic_order": "none"}, "structure": {"cell": {"a": 11.298, "b": 11.298, "c": 15.306, "beta": 100.86}, "sites": [["K", "8f", 0.0342, 0.1885, 0.3823], ["K", "8f", 0.2138, 0.4417, 0.1178], ["In", "8f", 0.1002, 0.1876, 0.6553], ["In", "8f", 0.1478, 0.4354, 0.8456], ["S", "4e", 0, 0.4322, 0.25], ["S", "4e", 0, 0.9447, 0.25], ["S", "8f", 0.0462, 0.3142, 0.9456], ["S", "8f", 0.2017, 0.0626, 0.557], ["S", "8f", 0.2433, 0.1893, 0.2484]], "relaxed_in": "B3LYP", "starting_structure": "a measured one from the Crystallography Open Database", "before_relaxation": {"space_group": "C2/c", "cell": {"a": 11.003, "b": 10.995, "c": 15.021, "beta": 100.6}, "sites": [["K", "8f", 0.0342, 0.1874, 0.384], ["K", "8f", 0.2168, 0.4382, 0.1165], ["In", "8f", 0.1004, 0.1885, 0.6552], ["In", "8f", 0.1478, 0.4361, 0.8448], ["S", "4e", 0, 0.4284, 0.25], ["S", "4e", 0, 0.9487, 0.25], ["S", "8f", 0.0485, 0.3129, 0.9464], ["S", "8f", 0.2017, 0.0643, 0.5557], ["S", "8f", 0.2403, 0.1879, 0.2494]]}}, "measured": ["Measured at an unlisted temperature: a = 11.003 Å, b = 10.995 Å, c = 15.021 Å and β = 100.60° (Eisenmann and Hofmann, Zeitschrift für Kristallographie 195, 318, 1991; COD 8104474). The relaxed volume is 7.4% larger. In the measured cell, the relaxed fractional coordinates put every atom within 0.06 Å of its measured place."], "notes_on_the_results": {"notes": ["Relaxed KInS₂: space group C2/c, 32 atoms in the primitive cell, 29.98 Å³ per atom, 3.02 g/cm³", "Neighbours: K1 has 6 S at 3.27 to 3.41 Å [distorted KS₆ trigonal prism; 2 more S at 4.08 to 4.12 Å]. K2 has 6 S at 3.28 to 3.48 Å [distorted KS₆ trigonal prism; 1 more S at 4.01 Å]. In1 and In2 have 4 S at 2.49 to 2.50 Å [InS₄ tetrahedron, angles 106 to 113°]. S1, S2 and S5 have 2 In at 2.50 Å (106° apart) and 4 K at 3.39 to 3.48 Å. S3 and S4 have 2 In at 2.49 to 2.50 Å (105 to 108° apart) and 2 K at 3.27 to 3.30 Å. The shortest K–In distance is 3.95 Å, In–In 3.96 Å and K–K 3.98 Å.", "Formation energy: −1.139 eV per atom, from bcc K (space group Im-3m), tetragonal In (space group I4/mmm) and orthorhombic S₈ (space group Fddd).", "Magnetism: no moments.", "r²SCAN had relaxed the crystal to 28.41 Å³ per atom.", "Band gap (B3LYP): 3.28 eV, direct, at Γ. The valence bands are as high at a point near k = (0.19, 0.19, −0.12), to within 0.01 eV. On this structure r²SCAN's gap is 2.47 eV, and its least direct gap is 2.48 eV. Here k is in the reciprocal axes of the conventional cell."]}, "run_times": {"this_calculation": ["The learned potential PET-MAD, first guess at the structure, which DFT may not use (32 atoms): 13 s on 4 vCPUs (AMD EPYC).", "r²SCAN single point, 3 runs (32 atoms): from 9 s (12 k-points, spin-polarised) to 14 s (48 k-points) on 16 vCPUs (AMD EPYC), summing to 34 s.", "r²SCAN single point (32 atoms, 9 k-points): 20 s on 4 vCPUs (Intel Xeon).", "r²SCAN relaxation (32 atoms, 12 k-points, 7 steps): 13 s on 16 vCPUs (AMD EPYC).", "B3LYP relaxation (32 atoms, 9 k-points, 5 steps): 68 s on 32 vCPUs (Intel Xeon).", "r²SCAN single point with band energies, 3 runs (32 atoms, 12 k-points): from 13 s (bands at 20 k-points) to 20 s (bands at 15 k-points) on 16 vCPUs, summing to 50 s.", "B3LYP single point with band energies (32 atoms, 9 k-points, bands at 1 k-point): 25 s on 32 vCPUs (AMD EPYC).", "Together these used 78 vCPU-minutes."]}}